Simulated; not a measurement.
{"formula": "Ca2MgSi2O7", "space_group": "P-42_1m", "property": "the elastic constants, and the bulk, shear and Young's moduli", "method": {"name": "small strains, starting from the crystal as relaxed in PBEsol", "program": "our DFT code", "run_in": "PBEsol", "as_run": ["Our DFT code strained the relaxed crystal, in PBEsol."], "in_general": "The cell is strained slightly along each independent direction, its atoms are relaxed, and the elastic constants are read from the stresses, in the ground state's own method and magnetic order. The moduli are Hill's means for a dense polycrystal at 0 K. They say how a perfect crystal gives at first, and nothing of when it yields or breaks. Our DFT code, VASP or ABINIT gives the forces and stresses, and our own scripts fit the constants to them. Outside our DFT code they also relax the atoms, and they correct VASP's stress for its cutoff."}, "notes": ["Our DFT code strained the relaxed crystal, in PBEsol."], "structure": {"cell": {"a": 7.817, "c": 4.977}, "sites": [["Ca", "4e", 0.1689, 0.6689, 0.4967], ["Mg", "2a", 0, 0, 0], ["Si", "4e", 0.3587, 0.8587, 0.07], ["O", "2c", 0, 0.5, 0.8103], ["O", "4e", 0.3577, 0.8577, 0.7469], ["O", "8f", 0.0822, 0.1838, 0.7775]], "relaxed_in": "PBEsol", "starting_structure": "a calculated one from the Materials Project"}, "values": {"bulk_modulus_in_GPa": 91, "shear_modulus_in_GPa": 35, "Young's_modulus_in_GPa": 92}, "notes_on_the_results": {"notes": ["Elastic constants in GPa (atoms relaxed under strains of about 1%, x along a and y in the plane of a and b): C₁₁ = 144, C₁₂ = 89.2, C₁₃ = 51.4, C₃₃ = 152, C₄₄ = 23.1, C₆₆ = 59.1.", "A polycrystal, by Hill's mean: bulk modulus 91.3 GPa, shear modulus 34.6 GPa, Young's modulus 92.3 GPa, Poisson's ratio 0.33."]}, "run_times": {"this_calculation": ["Our DFT code, PBEsol relaxation in a fixed cell for the elastic constants, 4 runs (24 atoms, 72 k-points): from 31 s (7 steps) to 39 s (8 steps) on 16 vCPUs (AMD EPYC), summing to 2.4 min.", "Our DFT code, PBEsol relaxation in a fixed cell for the elastic constants (24 atoms, 72 k-points, 3 steps): 53 s on 4 vCPUs (Intel Xeon).", "Together these used 42 vCPU-minutes."]}}